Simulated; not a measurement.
{"formula": "LiHC2O2", "space_group": "P-1", "property": "dielectric response", "method": {"name": "r²SCAN perturbation theory, at 0 K", "program": "dft"}, "notes": ["Harmonic stretches of bonds to H lie several per cent above the real ones.", "Any group that turns in the real crystal, and would add to the static permittivity, is held here in one orientation.", "The indices and the reflectance, at normal incidence, hold well below the gap and above the vibrations, and the polarisability is by Clausius and Mossotti's relation. A single permittivity is a mean over directions, and the single index and the reflectance follow from the mean electronic permittivity. The principal indices are listed lowest first, and the birefringence is their spread.", "Tensors have x along a and y in the plane of a and b, and a Born tensor is that of the atom at its site's listed position, with a row for each direction of the field. An element's sites are numbered in the structure's order.", "The listed frequencies are harmonic, at Γ and transverse, with each degenerate set given once. Stability away from Γ wasn't calculated.", "The remaining notes are on the crystal's structure and ground state.", "The gap in r²SCAN is typically 20 to 30% too narrow, by our tests."], "values": {"static_permittivity": 4.4, "electronic_permittivity": 2.65, "ionic_permittivity": 1.75, "refractive_index": 1.63, "principal_refractive_indices": [1.488, 1.608, 1.779], "birefringence": 0.292, "reflectance_below_the_gap": 0.057, "electronic_polarisability_Å3_per_formula_unit": 4.96, "static_permittivity_tensor": [[4.0, -0.22, 0.39], [-0.22, 4.3, -0.42], [0.39, -0.42, 4.91]], "electronic_permittivity_tensor": [[2.4, -0.13, 0.36], [-0.13, 2.62, -0.11], [0.36, -0.11, 2.94]], "born_charges_e": [{"site": "Li", "mean": 1.18, "tensor": [[1.01, -0.06, 0.12], [-0.04, 1.24, -0.01], [0.03, -0.03, 1.28]]}, {"site": "H", "mean": 0.09, "tensor": [[0.16, 0.01, -0.04], [0.02, 0.04, -0.06], [-0.05, -0.05, 0.08]]}, {"site": "C1", "mean": 1.73, "tensor": [[0.99, -0.33, 0.83], [-0.44, 2.18, -0.15], [0.7, 0.22, 2.01]]}, {"site": "C2", "mean": -0.21, "tensor": [[-0.2, -0.06, -0.25], [-0.02, 0.08, -0.03], [-0.19, -0.15, -0.51]]}, {"site": "O1", "mean": -1.45, "tensor": [[-1.05, 0.35, -0.52], [0.43, -1.58, 0.64], [-0.37, 0.4, -1.71]]}, {"site": "O2", "mean": -1.34, "tensor": [[-0.92, 0.1, -0.14], [0.04, -1.95, -0.39], [-0.12, -0.39, -1.15]]}], "infrared_active_frequencies_cm-1": [179, 182, 212, 367, 413, 453, 592, 683, 816, 981, 1011, 1230, 1400, 1585, 3177], "permittivity_that_each_adds": [0.0, 0.12, 0.11, 0.37, 0.46, 0.36, 0.04, 0.05, 0.02, 0.0, 0.01, 0.0, 0.09, 0.1, 0.0], "other_optical_frequencies_cm-1": [108, 112, 146, 180, 302, 361, 395, 452, 511, 660, 788, 932, 1000, 1293, 1449, 1578, 1690, 3171], "highest_polar_longitudinal_frequency_cm-1": 3177}, "structure": {"cell": {"a": 3.329, "b": 4.932, "c": 7.445, "alpha": 77.04, "beta": 86.69, "gamma": 78.76}, "sites": [["Li", "2i", 0.0504, 0.3222, 0.3779], ["H", "2i", 0.3568, 0.3225, 0.9499], ["C", "2i", 0.3, 0.0619, 0.7527], ["C", "2i", 0.4175, 0.1058, 0.9323], ["O", "2i", 0.0968, 0.2726, 0.6457], ["O", "2i", 0.3971, 0.8182, 0.7165]], "relaxed_in": "r²SCAN", "starting_structure": "a measured one from the Crystallography Open Database"}, "ground_state": {"method": "r²SCAN", "program": "dft", "energy_above_hull_meV_per_atom": 159, "magnetic_order": "none"}, "notes_on_the_results": {"notes": ["Of the 1.75 that the ions add to the mean permittivity, 0.46 comes from the vibration at 413 cm⁻¹ (kinetic energy 85% Li and 11% O), 0.37 from that at 367 cm⁻¹ (77% Li and 17% O) and 0.36 from that at 453 cm⁻¹ (86% Li). The lowest vibration that adds 0.1 or more is at 182 cm⁻¹ (82% O and 15% C), and adds 0.12. The polar vibrations' mean frequency, weighted by what each adds and taken over inverse squares, is 356 cm⁻¹.", "The lowest optical vibration's kinetic energy is 54% O, 30% C and 11% Li, and the highest one's 92% H.", "The structure's symmetry forbids piezoelectricity."], "on_the_method": {"known_error": "In our tests against measurements, in r²SCAN, electronic permittivities of main-group and closed-shell compounds were typically 4% too high (65 crystals), and static ones under 20 were 4% off (85, mostly measured at room temperature), but no tested crystal was molecular or hydrogen-bonded."}}, "run_times": {"this_property": ["r²SCAN DFPT Γ-point phonons, permittivity and Born charges with their ground state (12 atoms, 100 k-points, further k-points of its own for the field's response): 14 s on 16 vCPUs (AMD EPYC)."]}}